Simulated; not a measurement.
{"material": "amorphous P₀.₇Mg₀.₃O₂.₀₅ on Si", "family": "amorphous insulators on silicon, germanium and other cubic channels", "design": {"channel": "Si", "host": "P", "guest": "Mg", "share": 0.3, "nitrogen": 0}, "what": "one periodic stack of amorphous P₀.₇Mg₀.₃O₂.₀₅ and Si(001), with two interfaces", "formula": "Mg12O98P28Si88", "method": "A stack is periodic, with two abrupt interfaces on Si(001), and has no native oxide, interlayer, hydrogen or fixed charge. The insulator has just enough extra anions to take the electrons of the faces' cut bonds. The insulator was melted and quenched between the faces by the learned potential PET-MAD, with every mass set to 25 u, under restraints that keep the channel whole, its back bonds free of anions, the anions apart and the film unpolarised. Then r²SCAN relaxed it for up to about eight steps at one k-point, with the channel's inner planes held, and lined up the two sides by the potentials at their atoms. The insulator's edges are medians over 6 cells of the glass alone, which PET-MAD quenched and r²SCAN relaxed. They are from PBE0 with 1/ε∞ of exact exchange, in one snapshot of PET-MAD's zero-point and 300 K vibrations. The channel's edges are HSE06's at r²SCAN's lattice, with the valence edge raised as spin–orbit coupling raises r²SCAN's. The code is our DFT code, but for the channel's lattice and spin–orbit shift and the glass's ε∞, which are VASP's.", "check_against_measurements": {"summary": "This method failed its check, against internal photoemission from one group on 12 channels and photoemission from seven groups on silicon. Between channels, a change in the insulator's conduction edge over the channel's valence edge was 0.68 eV off (root mean square), where 0.5 was allowed and predicting no change gives 0.70. A change of insulator was 0.69 eV off for electrons, against 0.64, and 0.87 for holes, against 0.92. Without silica, both were about twice as far off as predicting no change. Against internal photoemission, the conduction edges of insulators other than silica lay 0.5 eV too low on silicon, on average, and 0.5 eV too high on germanium. Barriers for holes were 0.7 eV too high on average, and Al₂O₃'s and HfO₂'s on silicon 0.9 to 2.3 eV too high. Nine of the alloy channels weren't compared, SiGe among them. The channel's gap, which the barrier for electrons subtracts, is unchecked, as are the density, the permittivity and the bonds.", "properties": {}}, "caveats": ["The potential feels no long-range field, and it sets where the ions near the interface end up, and so the interface's dipole. Melting eight pairs again in r²SCAN moved their mean barriers by up to 0.7 eV, and the standard errors leave that out.", "A stack has a gap if r²SCAN gives it over 0.3 eV at its one k-point. The others are averaged in, and the mean is unsound if they are the majority.", "By our own rule, a cell is partly crystallised if its cations' strongest Bragg peak is over half a perfect crystal's. Glassy ones have 0.15 to 0.4 of it, and some lie between.", "The hybrid's gaps of these glasses can miss those of real films by about 2 eV either way. Silica's is 9.9 eV against a measured 8.9 (Afanas'ev and Stesmans, 2000)."], "this_stack": {"electron_barrier_ev": null, "hole_barrier_ev": null, "r2scan_gap_at_one_k_point_ev": 0.058}, "mean_of_all_stacks": {"electron_barrier_ev": null, "hole_barrier_ev": null, "percent_with_a_gap": 30.0}, "partly_crystallised": false, "strongest_bragg_peak_of_the_cations": 0.198, "mean_atom_of_the_channel_faces": {"bonds_to_insulator_anions": 2.25, "bonds_to_insulator_cations": 0.062, "bonds_along_the_face": 0.0, "share_with_under_four_bonds": 0.0}, "largest_force_left_ev_angstrom": 0.634, "quench_ps": 15.3, "structure_from_learned_potential": {"lattice_angstrom": [[10.88, 0.0, 0.0], [0.0, 10.88, 0.0], [0.0, 0.0, 32.388]], "sites_fractional": [["Si", 0.9377, 0.964, 0.4168], ["Si", 0.2362, 0.2492, 0.4273], ["Si", 0.0235, 0.5135, 0.4136], ["Si", 0.2265, 0.7168, 0.416], ["Si", 0.5321, 0.0263, 0.4289], ["Si", 0.7564, 0.2222, 0.4234], ["Si", 0.6088, 0.5298, 0.4383], ["Si", 0.7858, 0.7218, 0.4222], ["Si", 0.1337, 0.3676, 0.377], ["Si", 0.3758, 0.1261, 0.386], ["Si", 0.1143, 0.873, 0.381], ["Si", 0.3835, 0.6129, 0.3802], ["Si", 0.6379, 0.3784, 0.3849], ["Si", 0.8721, 0.1218, 0.3731], ["Si", 0.5993, 0.8968, 0.3743], ["Si", 0.8839, 0.6159, 0.3708], ["Si", 0.0017, 0.2497, 0.3356], ["Si", 0.2492, 0.0003, 0.3403], ["Si", 0.0037, 0.7535, 0.3339], ["Si", 0.2542, 0.5017, 0.3362], ["Si", 0.5006, 0.2536, 0.3411], ["Si", 0.7445, 0.9989, 0.3338], ["Si", 0.4928, 0.7459, 0.3371], ["Si", 0.7473, 0.4937, 0.3352], ["Si", 0.125, 0.125, 0.2939], ["Si", 0.375, 0.375, 0.2939], ["Si", 0.125, 0.625, 0.2939], ["Si", 0.375, 0.875, 0.2939], ["Si", 0.625, 0.125, 0.2939], ["Si", 0.875, 0.375, 0.2939], ["Si", 0.625, 0.625, 0.2939], ["Si", 0.875, 0.875, 0.2939], ["Si", 0.0, 0.0, 0.2519], ["Si", 0.25, 0.25, 0.2519], ["Si", 0.0, 0.5, 0.2519], ["Si", 0.25, 0.75, 0.2519], ["Si", 0.5, 0.0, 0.2519], ["Si", 0.75, 0.25, 0.2519], ["Si", 0.5, 0.5, 0.2519], ["Si", 0.75, 0.75, 0.2519], ["Si", 0.125, 0.375, 0.2099], ["Si", 0.375, 0.125, 0.2099], ["Si", 0.125, 0.875, 0.2099], ["Si", 0.375, 0.625, 0.2099], ["Si", 0.625, 0.375, 0.2099], ["Si", 0.875, 0.125, 0.2099], ["Si", 0.625, 0.875, 0.2099], ["Si", 0.875, 0.625, 0.2099], ["Si", 0.0, 0.25, 0.168], ["Si", 0.25, 0.0, 0.168], ["Si", 0.0, 0.75, 0.168], ["Si", 0.25, 0.5, 0.168], ["Si", 0.5, 0.25, 0.168], ["Si", 0.75, 0.0, 0.168], ["Si", 0.5, 0.75, 0.168], ["Si", 0.75, 0.5, 0.168], ["Si", 0.125, 0.125, 0.126], ["Si", 0.375, 0.375, 0.126], ["Si", 0.125, 0.625, 0.126], ["Si", 0.375, 0.875, 0.126], ["Si", 0.625, 0.125, 0.126], ["Si", 0.875, 0.375, 0.126], ["Si", 0.625, 0.625, 0.126], ["Si", 0.875, 0.875, 0.126], ["Si", 0.9989, 0.9999, 0.0836], ["Si", 0.2556, 0.2473, 0.083], ["Si", 0.0113, 0.4859, 0.0854], ["Si", 0.2492, 0.7528, 0.0821], ["Si", 0.5041, 0.9961, 0.0845], ["Si", 0.7528, 0.2515, 0.0837], ["Si", 0.5041, 0.499, 0.0812], ["Si", 0.7616, 0.74, 0.0867], ["Si", 0.1316, 0.3676, 0.0393], ["Si", 0.3766, 0.1162, 0.0418], ["Si", 0.1107, 0.8685, 0.0389], ["Si", 0.3844, 0.6339, 0.0398], ["Si", 0.6368, 0.3751, 0.0378], ["Si", 0.8954, 0.1444, 0.0434], ["Si", 0.6516, 0.8793, 0.048], ["Si", 0.8673, 0.5929, 0.049], ["Si", 0.0334, 0.25, 0.981], ["Si", 0.2224, 0.0178, 0.9993], ["Si", 0.9898, 0.703, 0.0045], ["Si", 0.2268, 0.5347, 0.0003], ["Si", 0.5196, 0.2182, 0.9971], ["Si", 0.7503, 0.0321, 0.0062], ["Si", 0.5391, 0.7578, 0.0045], ["Si", 0.7901, 0.4299, 0.9822], ["O", 0.2766, 0.95, 0.9584], ["O", 0.2621, 0.1605, 0.9023], ["Mg", 0.8931, 0.0415, 0.8304], ["P", 0.6998, 0.8106, 0.7052], ["O", 0.2306, 0.9, 0.7852], ["P", 0.8571, 0.0804, 0.9261], ["P", 0.5335, 0.9026, 0.6001], ["O", 0.0188, 0.2706, 0.7367], ["O", 0.7118, 0.3595, 0.945], ["P", 0.3834, 0.3735, 0.5643], ["P", 0.6082, 0.9576, 0.5141], ["P", 0.5372, 0.7922, 0.8101], ["O", 0.5826, 0.1304, 0.7631], ["Mg", 0.9928, 0.1813, 0.4881], ["O", 0.2905, 0.7639, 0.7074], ["P", 0.1792, 0.8252, 0.6895], ["Mg", 0.6054, 0.5984, 0.8741], ["O", 0.5226, 0.9587, 0.5549], ["O", 0.6268, 0.521, 0.8209], ["O", 0.9093, 0.0154, 0.89], ["O", 0.3929, 0.7729, 0.813], ["O", 0.1386, 0.176, 0.4523], ["O", 0.8191, 0.3416, 0.8767], ["O", 0.8795, 0.4355, 0.792], ["O", 0.4003, 0.0343, 0.7283], ["O", 0.6423, 0.6757, 0.4284], ["P", 0.1874, 0.2741, 0.9044], ["O", 0.071, 0.2766, 0.5989], ["O", 0.3727, 0.7913, 0.5271], ["O", 0.2246, 0.9446, 0.6687], ["P", 0.7127, 0.295, 0.901], ["P", 0.59, 0.0641, 0.8061], ["O", 0.4577, 0.2476, 0.9552], ["O", 0.2477, 0.2383, 0.6494], ["O", 0.6438, 0.1231, 0.4313], ["O", 0.1768, 0.9145, 0.5103], ["O", 0.0836, 0.292, 0.8756], ["Mg", 0.4506, 0.1631, 0.8968], ["P", 0.802, 0.8168, 0.6215], ["O", 0.2946, 0.3774, 0.8954], ["O", 0.0364, 0.3251, 0.5254], ["O", 0.677, 0.8809, 0.6042], ["O", 0.3869, 0.2528, 0.7544], ["O", 0.8113, 0.9888, 0.9606], ["O", 0.8562, 0.6838, 0.4657], ["O", 0.1771, 0.7253, 0.8296], ["P", 0.8599, 0.5327, 0.7603], ["O", 0.008, 0.0597, 0.5364], ["O", 0.1232, 0.6152, 0.4292], ["O", 0.973, 0.1896, 0.8074], ["O", 0.3834, 0.7706, 0.9222], ["O", 0.4872, 0.503, 0.4677], ["P", 0.1864, 0.5815, 0.8409], ["O", 0.0863, 0.8801, 0.7281], ["O", 0.8817, 0.5505, 0.5273], ["O", 0.7004, 0.0596, 0.5183], ["O", 0.9405, 0.0041, 0.4635], ["Mg", 0.313, 0.4089, 0.7679], ["P", 0.5951, 0.5478, 0.777], ["O", 0.6354, 0.1206, 0.9954], ["O", 0.8836, 0.7166, 0.966], ["O", 0.5776, 0.7011, 0.7751], ["O", 0.47, 0.994, 0.9173], ["O", 0.269, 0.9209, 0.8619], ["O", 0.5154, 0.2007, 0.6916], ["O", 0.5877, 0.2937, 0.8832], ["P", 0.2688, 0.8367, 0.8275], ["O", 0.7374, 0.1519, 0.9135], ["O", 0.7241, 0.4969, 0.472], ["O", 0.0858, 0.4993, 0.5774], ["O", 0.2832, 0.5231, 0.8153], ["O", 0.4783, 0.8759, 0.982], ["P", 0.1034, 0.9476, 0.769], ["P", 0.1115, 0.2412, 0.6442], ["O", 0.6766, 0.8387, 0.5082], ["O", 0.0837, 0.7672, 0.6629], ["O", 0.7219, 0.0591, 0.8188], ["P", 0.2476, 0.7863, 0.5079], ["O", 0.8812, 0.9238, 0.632], ["O", 0.4685, 0.7822, 0.6058], ["O", 0.4405, 0.2864, 0.594], ["O", 0.8121, 0.8668, 0.4163], ["O", 0.7566, 0.7537, 0.6638], ["O", 0.1183, 0.1203, 0.9914], ["Mg", 0.8436, 0.9412, 0.5096], ["O", 0.8983, 0.6608, 0.7641], ["O", 0.4617, 0.5333, 0.9017], ["O", 0.0539, 0.3599, 0.6683], ["O", 0.1728, 0.6874, 0.5294], ["O", 0.6489, 0.6796, 0.9789], ["O", 0.5951, 0.7663, 0.8504], ["O", 0.9716, 0.8364, 0.5362], ["P", 0.0689, 0.9374, 0.5443], ["O", 0.4475, 0.3448, 0.5212], ["O", 0.3939, 0.5071, 0.5744], ["Mg", 0.4032, 0.9091, 0.6867], ["O", 0.0013, 0.9324, 0.7986], ["O", 0.1291, 0.0875, 0.7598], ["Mg", 0.057, 0.9577, 0.6383], ["O", 0.3165, 0.3506, 0.4563], ["Mg", 0.3663, 0.6772, 0.572], ["O", 0.9282, 0.3752, 0.9829], ["O", 0.1397, 0.3118, 0.9489], ["P", 0.4014, 0.895, 0.9391], ["O", 0.4949, 0.1002, 0.8362], ["Mg", 0.4218, 0.1822, 0.6415], ["P", 0.8534, 0.548, 0.4831], ["O", 0.7121, 0.5285, 0.7478], ["P", 0.0468, 0.3984, 0.7147], ["O", 0.5106, 0.9803, 0.4777], ["Mg", 0.9625, 0.3766, 0.8417], ["O", 0.11, 0.6247, 0.9888], ["O", 0.4838, 0.4947, 0.7581], ["O", 0.1307, 0.9228, 0.5854], ["O", 0.1747, 0.2956, 0.7937], ["O", 0.2694, 0.7734, 0.4606], ["P", 0.1018, 0.3708, 0.5624], ["O", 0.0402, 0.1303, 0.6558], ["O", 0.9494, 0.4765, 0.4566], ["O", 0.9238, 0.4725, 0.7174], ["O", 0.0599, 0.5335, 0.8431], ["O", 0.7452, 0.6258, 0.9107], ["O", 0.5702, 0.8411, 0.6956], ["P", 0.3314, 0.508, 0.9102], ["Mg", 0.9954, 0.6566, 0.5589], ["P", 0.7683, 0.629, 0.956], ["O", 0.1594, 0.458, 0.7303], ["O", 0.848, 0.716, 0.5952], ["O", 0.9425, 0.1733, 0.9464], ["P", 0.462, 0.1584, 0.7325], ["O", 0.842, 0.2498, 0.4609], ["O", 0.2378, 0.5954, 0.8879], ["O", 0.5596, 0.9193, 0.7909], ["O", 0.2997, 0.513, 0.9565], ["P", 0.4562, 0.3557, 0.4717], ["O", 0.2456, 0.3393, 0.5551], ["O", 0.4837, 0.9985, 0.6299], ["P", 0.0771, 0.2149, 0.778]]}, "structure_after_r2scan": {"lattice_angstrom": [[10.88, 0.0, 0.0], [0.0, 10.88, 0.0], [0.0, 0.0, 32.388]], "sites_fractional": [["Si", 0.9303, 0.9647, 0.414], ["Si", 0.2324, 0.2466, 0.4255], ["Si", 0.023, 0.5154, 0.4147], ["Si", 0.2245, 0.7229, 0.4172], ["Si", 0.5348, 0.0333, 0.4288], ["Si", 0.7575, 0.2262, 0.4226], ["Si", 0.608, 0.5167, 0.4383], ["Si", 0.7767, 0.7105, 0.4207], ["Si", 0.132, 0.3703, 0.3777], ["Si", 0.3745, 0.1243, 0.3866], ["Si", 0.1116, 0.874, 0.3807], ["Si", 0.3771, 0.6299, 0.3767], ["Si", 0.6362, 0.3763, 0.3829], ["Si", 0.8738, 0.128, 0.3721], ["Si", 0.6341, 0.9005, 0.3805], ["Si", 0.8845, 0.6117, 0.3707], ["Si", 0.0049, 0.2533, 0.3349], ["Si", 0.2494, 0.0009, 0.34], ["Si", 0.0025, 0.7519, 0.3342], ["Si", 0.2536, 0.5018, 0.3361], ["Si", 0.4983, 0.2509, 0.3408], ["Si", 0.7507, 0.0061, 0.3321], ["Si", 0.5093, 0.7552, 0.3386], ["Si", 0.7463, 0.4928, 0.3346], ["Si", 0.125, 0.125, 0.2939], ["Si", 0.375, 0.375, 0.2939], ["Si", 0.125, 0.625, 0.2939], ["Si", 0.375, 0.875, 0.2939], ["Si", 0.625, 0.125, 0.2939], ["Si", 0.875, 0.375, 0.2939], ["Si", 0.625, 0.625, 0.2939], ["Si", 0.875, 0.875, 0.2939], ["Si", 0.0, 0.0, 0.2519], ["Si", 0.25, 0.25, 0.2519], ["Si", 0.0, 0.5, 0.2519], ["Si", 0.25, 0.75, 0.2519], ["Si", 0.5, 0.0, 0.2519], ["Si", 0.75, 0.25, 0.2519], ["Si", 0.5, 0.5, 0.2519], ["Si", 0.75, 0.75, 0.2519], ["Si", 0.125, 0.375, 0.2099], ["Si", 0.375, 0.125, 0.2099], ["Si", 0.125, 0.875, 0.2099], ["Si", 0.375, 0.625, 0.2099], ["Si", 0.625, 0.375, 0.2099], ["Si", 0.875, 0.125, 0.2099], ["Si", 0.625, 0.875, 0.2099], ["Si", 0.875, 0.625, 0.2099], ["Si", 0.0, 0.25, 0.168], ["Si", 0.25, 0.0, 0.168], ["Si", 0.0, 0.75, 0.168], ["Si", 0.25, 0.5, 0.168], ["Si", 0.5, 0.25, 0.168], ["Si", 0.75, 0.0, 0.168], ["Si", 0.5, 0.75, 0.168], ["Si", 0.75, 0.5, 0.168], ["Si", 0.125, 0.125, 0.126], ["Si", 0.375, 0.375, 0.126], ["Si", 0.125, 0.625, 0.126], ["Si", 0.375, 0.875, 0.126], ["Si", 0.625, 0.125, 0.126], ["Si", 0.875, 0.375, 0.126], ["Si", 0.625, 0.625, 0.126], ["Si", 0.875, 0.875, 0.126], ["Si", 0.0001, 0.9978, 0.0836], ["Si", 0.2552, 0.2452, 0.0831], ["Si", 0.0099, 0.4851, 0.0858], ["Si", 0.2477, 0.7525, 0.0818], ["Si", 0.5027, 0.9968, 0.0847], ["Si", 0.7518, 0.2531, 0.0834], ["Si", 0.5025, 0.4997, 0.0811], ["Si", 0.7603, 0.7406, 0.0871], ["Si", 0.1282, 0.365, 0.0403], ["Si", 0.3722, 0.1121, 0.0415], ["Si", 0.1058, 0.8642, 0.0386], ["Si", 0.3797, 0.6315, 0.0394], ["Si", 0.6319, 0.3741, 0.0378], ["Si", 0.8922, 0.1401, 0.0436], ["Si", 0.6479, 0.8777, 0.0486], ["Si", 0.8637, 0.5913, 0.0498], ["Si", 0.0212, 0.2423, 0.9817], ["Si", 0.2173, 0.0122, 0.9995], ["Si", 0.9846, 0.6988, 0.0042], ["Si", 0.2208, 0.5304, 0.0008], ["Si", 0.5135, 0.2153, 0.998], ["Si", 0.7439, 0.029, 0.0063], ["Si", 0.5354, 0.7552, 0.0055], ["Si", 0.7761, 0.4248, 0.9823], ["O", 0.2713, 0.9413, 0.9589], ["O", 0.2478, 0.1587, 0.9047], ["Mg", 0.8707, 0.042, 0.83], ["P", 0.6902, 0.836, 0.7079], ["O", 0.207, 0.9013, 0.7871], ["P", 0.8462, 0.0745, 0.9261], ["P", 0.5247, 0.9158, 0.6008], ["O", 0.001, 0.2742, 0.7361], ["O", 0.699, 0.3584, 0.9441], ["P", 0.3817, 0.3686, 0.5642], ["P", 0.6008, 0.9683, 0.515], ["P", 0.5166, 0.7933, 0.8096], ["O", 0.5604, 0.1344, 0.7646], ["Mg", 0.9963, 0.2063, 0.4882], ["O", 0.2713, 0.7723, 0.7029], ["P", 0.1629, 0.8435, 0.6873], ["Mg", 0.5886, 0.6078, 0.876], ["O", 0.508, 0.9578, 0.5538], ["O", 0.6061, 0.5254, 0.8227], ["O", 0.8934, 0.0105, 0.889], ["O", 0.3722, 0.7746, 0.8127], ["O", 0.1299, 0.1742, 0.4496], ["O", 0.8044, 0.3329, 0.876], ["O", 0.8647, 0.4417, 0.7937], ["O", 0.3814, 0.0314, 0.7314], ["O", 0.6344, 0.6625, 0.4268], ["P", 0.171, 0.2711, 0.9052], ["O", 0.0551, 0.2996, 0.5991], ["O", 0.3265, 0.7709, 0.5349], ["O", 0.2133, 0.9655, 0.6696], ["P", 0.6991, 0.2886, 0.9011], ["P", 0.5675, 0.0633, 0.8069], ["O", 0.448, 0.2441, 0.9563], ["O", 0.2316, 0.2611, 0.6489], ["O", 0.6467, 0.13, 0.4333], ["O", 0.1632, 0.9157, 0.5077], ["O", 0.068, 0.2844, 0.8758], ["Mg", 0.4348, 0.1599, 0.8977], ["P", 0.7972, 0.851, 0.6204], ["O", 0.2756, 0.376, 0.8949], ["O", 0.0369, 0.3459, 0.525], ["O", 0.6681, 0.9147, 0.6071], ["O", 0.3613, 0.2528, 0.7548], ["O", 0.8025, 0.9831, 0.9608], ["O", 0.8465, 0.6886, 0.465], ["O", 0.1576, 0.726, 0.832], ["P", 0.8376, 0.5367, 0.7621], ["O", 0.0004, 0.0729, 0.5302], ["O", 0.1257, 0.6161, 0.4278], ["O", 0.9493, 0.1909, 0.8063], ["O", 0.385, 0.7665, 0.922], ["O", 0.4851, 0.4913, 0.4665], ["P", 0.1682, 0.5827, 0.8439], ["O", 0.0719, 0.8864, 0.7269], ["O", 0.8673, 0.5605, 0.5285], ["O", 0.6873, 0.0737, 0.5217], ["O", 0.9139, 0.983, 0.4612], ["Mg", 0.2919, 0.4103, 0.7701], ["P", 0.5741, 0.5479, 0.7787], ["O", 0.6311, 0.1198, 0.9957], ["O", 0.8786, 0.7099, 0.9654], ["O", 0.555, 0.7007, 0.7748], ["O", 0.4621, 0.9924, 0.9176], ["O", 0.2539, 0.9198, 0.8637], ["O", 0.4916, 0.1971, 0.693], ["O", 0.5741, 0.284, 0.8835], ["P", 0.2493, 0.8373, 0.829], ["O", 0.7262, 0.1478, 0.9154], ["O", 0.7256, 0.4925, 0.471], ["O", 0.0859, 0.52, 0.5769], ["O", 0.2618, 0.5249, 0.8168], ["O", 0.477, 0.8728, 0.9816], ["P", 0.0833, 0.9504, 0.7689], ["P", 0.0952, 0.2615, 0.6443], ["O", 0.674, 0.8523, 0.5091], ["O", 0.0686, 0.7961, 0.6577], ["O", 0.6992, 0.0596, 0.8195], ["P", 0.2179, 0.779, 0.5068], ["O", 0.8827, 0.9569, 0.6187], ["O", 0.4778, 0.7878, 0.6072], ["O", 0.434, 0.2773, 0.5931], ["O", 0.7758, 0.8598, 0.409], ["O", 0.7774, 0.8203, 0.6689], ["O", 0.1155, 0.1178, 0.9914], ["Mg", 0.8372, 0.9613, 0.5145], ["O", 0.8692, 0.6669, 0.7648], ["O", 0.4484, 0.5257, 0.9003], ["O", 0.0356, 0.376, 0.6692], ["O", 0.1189, 0.6875, 0.5143], ["O", 0.6438, 0.676, 0.9798], ["O", 0.5763, 0.771, 0.8498], ["O", 0.9646, 0.8553, 0.5424], ["P", 0.0653, 0.9553, 0.543], ["O", 0.4348, 0.3337, 0.5201], ["O", 0.4069, 0.501, 0.5729], ["Mg", 0.3909, 0.9131, 0.688], ["O", 0.9756, 0.9342, 0.796], ["O", 0.1099, 0.0905, 0.76], ["Mg", 0.0546, 0.9809, 0.6347], ["O", 0.3095, 0.3472, 0.4555], ["Mg", 0.397, 0.6704, 0.5749], ["O", 0.9119, 0.3636, 0.9851], ["O", 0.1218, 0.3122, 0.9491], ["P", 0.3979, 0.8911, 0.9395], ["O", 0.4702, 0.096, 0.8366], ["Mg", 0.399, 0.1863, 0.6426], ["P", 0.8498, 0.5533, 0.4838], ["O", 0.6908, 0.525, 0.7497], ["P", 0.027, 0.4059, 0.7166], ["O", 0.5072, 0.9884, 0.4774], ["Mg", 0.9478, 0.3766, 0.843], ["O", 0.1031, 0.6179, 0.9883], ["O", 0.4635, 0.4925, 0.76], ["O", 0.1372, 0.9626, 0.5822], ["O", 0.151, 0.2988, 0.7947], ["O", 0.2729, 0.7757, 0.4617], ["P", 0.0983, 0.3898, 0.5631], ["O", 0.0259, 0.1486, 0.6547], ["O", 0.9515, 0.4854, 0.459], ["O", 0.9033, 0.4782, 0.7192], ["O", 0.0421, 0.5345, 0.8476], ["O", 0.7341, 0.625, 0.9111], ["O", 0.5618, 0.8487, 0.6927], ["P", 0.3187, 0.5038, 0.9104], ["Mg", 0.9789, 0.6715, 0.5595], ["P", 0.7614, 0.6242, 0.9563], ["O", 0.1388, 0.465, 0.7327], ["O", 0.8228, 0.735, 0.5981], ["O", 0.9363, 0.1641, 0.9457], ["P", 0.4393, 0.1577, 0.7344], ["O", 0.8466, 0.2571, 0.459], ["O", 0.2255, 0.5962, 0.8899], ["O", 0.5398, 0.9198, 0.7899], ["O", 0.2934, 0.5074, 0.9571], ["P", 0.449, 0.3438, 0.4711], ["O", 0.2396, 0.3487, 0.5582], ["O", 0.4614, 0.0071, 0.6287], ["P", 0.0557, 0.217, 0.7781]]}, "definitions": "The barrier for holes is the channel's valence edge less the insulator's, and that for electrons is the insulator's conduction edge less the channel's. By our own rule, the glass's valence edge passes over one filled level for every 20 anions, which in oxides usually puts it 0.2 to 0.7 eV under the highest, and with nitrogen can put it further. Its conduction edge passes over up to as many empty levels that are spread over fewer than ten atoms.", "notes_on_the_results": {"why_null": "Most of this design's stacks have no gap, so charge can cross their interfaces and pin the line-up. The mean barriers are left null, as are those of each stack with no gap."}, "run_times": ["r²SCAN and HSE06 on the channel's crystal in our DFT code (8 atoms): 26 s on 16 vCPUs (Intel Xeon).", "melt, quench and vibrations of the glass with PET-MAD, 6 runs (113 atoms): 2,626 to 3,773 s each on 4 vCPUs (AMD EPYC).", "r²SCAN relaxation of the glass in our DFT code, 6 runs (113 atoms): 287 to 612 s each on 16 vCPUs (AMD EPYC, Intel Xeon).", "levels of the glass in our DFT code, once with HSE06 and twice with dielectric-dependent PBE0, 6 runs (113 atoms): 266 to 525 s each on 16 vCPUs (AMD EPYC).", "melt and quench of the insulator on the channel with PET-MAD, 10 runs (226 atoms): 773 to 1,288 s each on 16 vCPUs (AMD EPYC, Intel Xeon).", "r²SCAN relaxation of the stack in our DFT code, 10 runs (226 atoms): 145 to 548 s each on 16 vCPUs (AMD EPYC, Intel Xeon)."]}